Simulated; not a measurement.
{"formula": "RaSr2O3", "space_group": "P-3m1", "property": "refractive index and optical absorption", "method": {"name": "r²SCAN by independent particles, moved to HSE06's gap, without excitons, local fields, phonons or spin–orbit coupling", "program": "dft", "known_error": "In our tests on 54 crystals with direct gaps over 1.2 eV, it missed the refractive index measured below the gap by 3% on average, while Abbe numbers were about a quarter too high, and absorption near the edge was often only half the measured."}, "notes": ["The onsets share the error of HSE06's gap. In our tests on 150 semiconductors to which it gave 1 to 4 eV, HSE06 missed the measured gap by 0.3 eV on average, and was up to about 1 eV too narrow in ionic ones.", "The remaining notes are on the crystal's structure and ground state.", "Nearly all the compounds of Ra from which the hull is built are copies of like elements' compounds, so a missing competing phase is likelier than usual.", "The gap in r²SCAN is typically 20 to 30% too narrow, by our tests."], "caution": "Some of these results are doubtful; see the notes after them.", "values": {"refractive_index_at_long_wavelengths": 1.89, "electronic_permittivity": 3.56, "refractive_index_at_589_nm": 1.93, "birefringence_at_long_wavelengths": 0.002, "birefringence_at_589_nm": 0.001, "abbe_number": 31, "onset_of_direct_absorption_at_1_per_μm_eV": 4.04, "onset_above_band_gap_eV": 0.04, "onset_of_direct_absorption_at_10_per_μm_eV": 5.0, "direct_absorption_at_589_nm_per_μm": 0, "efficiency_of_an_ideal_solar_cell_0.5_μm_thick_by_direct_absorption_percent": 0.0}, "structure": {"cell": {"a": 3.769, "c": 9.33}, "sites": [["Ra", "1a", 0, 0, 0], ["Sr", "2d", "1/3", "2/3", 0.3438], ["O", "1b", 0, 0, 0.5], ["O", "2d", "1/3", "2/3", 0.8121]], "relaxed_in": "r²SCAN", "starting_structure": "a guess, made by putting other elements into another crystal's structure, with its cell estimated from like compounds, by learned potentials and a fit to DFT's volumes"}, "ground_state": {"method": "r²SCAN", "program": "dft", "energy_above_hull_meV_per_atom": 43, "magnetic_order": "none"}, "notes_on_the_results": {"notes": ["Every transition is moved up by 0.93 eV, which makes the least direct gap 4.00 eV, as in HSE06. That is also its band gap.", "The transition across r²SCAN's least direct gap, at M, is weak: its Kane energy 2|p|²/m is 0.45 eV, as a mean over polarisations (0.18 across c and 0.98 along c). No transition at that point up to 3.0 eV higher has a mean Kane energy of 1 eV.", "The polarisations' onsets lie close together: their spread, from where one reaches 1 per μm to where all do, is 0.06 eV.", "Up to 11 eV, the mean ε₂, smoothed by 0.1 eV, has peaks of 1.4 at 5.8 eV, 4.3 at 8.5 eV and 4.1 at 10.6 eV.", "Spin–orbit coupling, which is left out, narrows the least direct gap by 0.12 eV, and may move the onsets by as much."]}, "run_times": {"this_property": ["HSE06 single point with band energies (6 atoms, 50 k-points, bands at 4 k-points): 9 s on 16 vCPUs (Intel Xeon).", "r²SCAN single point with independent-particle optics, 2 runs (6 atoms, 144 k-points): 11 s (1 k-point for the optics, 27 empty bands) and 1.9 min (39 empty bands, k·p interpolation between the k-points) on 4 vCPUs (Intel Xeon).", "Together these used 11 vCPU-minutes."]}}